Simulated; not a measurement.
{"formula": "PtZnIn", "space_group": "P-62m", "property": "plasma frequency and Fermi velocity", "method": {"name": "r²SCAN", "program": "The DFT code and BoltzTraP2 26.3.1", "known_error": "In our tests on 28 metals, its plasma frequencies missed the measured ones by 13% in the median and were mostly too high, most of all in the magnets Fe and FeSn, at 1.7 and 2.6 times the measured."}, "notes": ["BoltzTraP2 interpolated the bands from 720 irreducible k-points. The sums over the Fermi surface are at 300 K, without spin–orbit coupling. The plasma frequency is Drude's, unscreened. All electrons are taken to have one mean free path λ, which isn't calculated. Correlations that make electrons heavier are left out."], "values": {"plasma_frequency_eV": 5.35, "rms_fermi_velocity_1e5_m_per_s": 8.43, "resistivity_times_mean_free_path_1e-16_ohm_m2": 15.2, "lowest_plasma_frequency_eV": 5.23, "highest_plasma_frequency_eV": 5.59, "resistivity_times_mean_free_path_along_best_axis_1e-16_ohm_m2": 14.8, "resistivity_times_mean_free_path_along_worst_axis_1e-16_ohm_m2": 15.3}, "structure": {"cell": {"a": 6.932, "c": 3.796}, "sites": [["Pt", "1a", 0, 0, 0], ["Pt", "2d", "1/3", "2/3", 0.5], ["Zn", "3g", 0.255, 0, 0.5], ["In", "3f", 0.5999, 0, 0]], "relaxed_in": "r²SCAN", "starting_structure": "a calculated one from the Alexandria database"}, "ground_state": {"method": "r²SCAN", "program": "dft", "energy_above_hull_meV_per_atom": 80, "magnetic_order": "none"}, "notes_on_the_results": {"notes": ["The plasma frequency is 5.23 eV in the ab plane and 5.59 along c, with a root mean square of 5.35. On their own k-mesh, these sums have 0.27 states per eV and atom at the Fermi level.", "The resistivity times λ is 15.3 × 10⁻¹⁶ Ω m² in the ab plane and 14.8 along c, with a harmonic mean of 15.2."]}, "run_times": {"this_property": ["r²SCAN single point with band energies, 2 runs (9 atoms, 396 k-points): 25 s (bands at 56 k-points) and 35 s (bands at 126 k-points) on 4 vCPUs (Intel Xeon).", "r²SCAN single point with band energies, 5 runs (9 atoms, 396 k-points): from 18 s (bands at 273 k-points) to 37 s (bands at 320 k-points) on 16 vCPUs (Intel Xeon), summing to 2.2 min.", "BoltzTraP2, band interpolation and Boltzmann transport, 4 runs (9 atoms, 5 bands): from 8 s (56 irreducible k-points) to 12 s (720 irreducible k-points) on 4 vCPUs (AMD EPYC), summing to 40 s.", "Together these used 42 vCPU-minutes."]}}